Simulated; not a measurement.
{"formula": "CsPb2GaF8", "space_group": "P-1", "property": "orbital make-up of the electronic states", "method": {"name": "r²SCAN, with Löwdin's projections of the states", "program": "our DFT code", "known_error": "In our tests on 61 crystals, our DFT code and VASP agreed within 0.05 eV on a centre and 1 point on a share nine times in ten, but another choice of orbitals often changes a share by 10 to 60% of itself, and typically moves a centre by 0.1 eV, or by 0.3 for an early metal's d and 0.7 for a metal's p."}, "notes": ["Our DFT code projects the states on free atoms' orbitals, made orthogonal by Löwdin's method, and our own script averages over energy, so counts and shares are approximate.", "A shell's centre is the mean energy of the middle 80% of its filled states, over all its element's atoms, and its marks are the means around their 10% and 90% points. Its count includes its share of the bonds, so a formally empty shell has one too.", "What a shell has below the lowest energy that is counted, as in the 2s bands of N, O and F, is left out, so its count can be short.", "Energies are from the valence-band top, and states are counted down to −12 eV, or −17 for Cs 5p, Pb 6s and Ga 4s. A shell may have gaps between its marks, so its centre is a mean and needn't be a level. Weight in a distant band can pull a mark far out, and the centre too.", "The shares of the highest filled and the lowest empty state are means over any states that are degenerate with them. Those within 0.3 eV can differ, since a flatter band nearby can outweigh that state.", "The rest of the states lies in shells that aren't named, such as most elements' outer s, or in no orbital, as between the atoms. Most metals' empty p shells aren't projected on, so their neighbours' counts and shares take in part of that weight.", "The empty d shell of Cs isn't projected on, so the other atoms' shares take in part of that weight.", "These states are calculated without spin–orbit coupling, which would split Cs 5p and Pb 6p.", "The remaining notes are on the crystal's structure and ground state.", "Without spin–orbit coupling, the gap in r²SCAN of a halide of Tl or Pb is typically about 10% too narrow.", "With spin–orbit coupling a gap in r²SCAN is usually too narrow, so it needn't be nearer the real one than the gap without."], "values": {"filled_shells": {"Cs 5p": {"electrons_per_atom": 5.9, "centre_eV": -5.17, "lower_mark_eV": -5.4, "upper_mark_eV": -3.5}, "Pb 6s": {"electrons_per_atom": 1.9, "centre_eV": -4.31, "lower_mark_eV": -6.5, "upper_mark_eV": -0.2}, "Pb 6p": {"electrons_per_atom": 0.7, "centre_eV": -2.86, "lower_mark_eV": -4.5, "upper_mark_eV": -0.9}, "Ga 4s": {"electrons_per_atom": 0.4, "centre_eV": -5.72, "lower_mark_eV": -6.3, "upper_mark_eV": -5.2}, "Ga 4p": {"electrons_per_atom": 0.6, "centre_eV": -4.08, "lower_mark_eV": -5.6, "upper_mark_eV": -2.9}, "F 2p": {"electrons_per_atom": 5.6, "centre_eV": -2.33, "lower_mark_eV": -4.5, "upper_mark_eV": -1.1}}, "shares_within_0.3_eV_of_the_valence_band_top_percent": {"F 2p": 61, "Pb 6s": 31, "Pb 6p": 6, "the rest": 1}, "shares_within_0.3_eV_of_the_conduction_band_bottom_percent": {"Pb 6p": 66, "F 2p": 9, "Ga 4s": 4, "the rest": 20}, "shares_of_the_highest_filled_state_percent": {"F 2p": 60, "Pb 6s": 34, "Pb 6p": 5, "the rest": 1}, "shares_of_the_lowest_empty_state_percent": {"Pb 6p": 63, "F 2p": 9, "Ga 4s": 4, "the rest": 24}}, "structure": {"cell": {"a": 5.268, "b": 5.542, "c": 7.574, "alpha": 84.32, "beta": 67.7, "gamma": 84.28}, "sites": [["Cs", "1a", 0, 0, 0], ["Pb", "2i", 0.402, 0.4793, 0.2761], ["Ga", "1b", 0, 0, 0.5], ["F", "2i", 0.0676, 0.2715, 0.6055], ["F", "2i", 0.2187, 0.7878, 0.6018], ["F", "2i", 0.2415, 0.4925, 0.0352], ["F", "2i", 0.3198, 0.0612, 0.2709]], "relaxed_in": "r²SCAN", "starting_structure": "a calculated one from the Alexandria database"}, "ground_state": {"method": "r²SCAN", "program": "our DFT code", "energy_above_hull_meV_per_atom": 41, "magnetic_order": "none"}, "notes_on_the_results": {"notes": ["The highest energy at which Cs 5p holds most of the states is −4.94 eV, and the next band begins 0.60 eV above that."]}, "run_times": {"this_property": ["Our DFT code, r²SCAN single point with density of states (12 atoms, 100 k-points, 880-point k-mesh for the density of states): 49 s on 16 vCPUs (Intel Xeon)."]}}